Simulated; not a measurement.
{"formula": "BaTaSbO6", "space_group": "P-31c", "property": "spin–orbit splittings at the band edges", "method": {"name": "r²SCAN with spin–orbit coupling", "program": "dft", "known_error": "In our tests on 11 semiconductors with no atom heavier than tellurium, r²SCAN's split-off energies were typically 5% under the measured ones (in Carrier and Wei, arXiv:cond-mat/0403409), while its gaps are usually too narrow, and its spin splittings have had only one test against measurement (Sakano et al., arXiv:1205.3005)."}, "notes": ["The bands, and so the gap, were made self-consistent with spin–orbit coupling, with no atom moved.", "The crystal has an inversion, which with time reversal keeps every level twofold, so no band's spins are split.", "The remaining notes are on the crystal's structure and ground state.", "In a wide-gap oxide of Ti, V, Nb, Ta, Mo or W, the gap in r²SCAN is typically 0 to 15% below the measured edge of absorption, by our tests."], "values": {"r²SCAN_gap_without_the_coupling_eV": 3.55, "r²SCAN_gap_with_the_coupling_eV": 3.53, "valence_top_at": "Γ", "conduction_bottom_at": "Γ", "valence_spin_splitting_meV": 0, "valence_spin_splitting_coefficient_α_eV_Å": 0, "conduction_spin_splitting_meV": 0, "conduction_spin_splitting_coefficient_α_eV_Å": 0}, "structure": {"cell": {"a": 5.363, "c": 11.422}, "sites": [["Ba", "2b", 0, 0, 0], ["Ta", "2c", "1/3", "2/3", 0.25], ["Sb", "2d", "2/3", "1/3", 0.25], ["O", "12i", -0.0006, 0.3917, 0.1524]], "relaxed_in": "r²SCAN", "starting_structure": "a calculated one from the Alexandria database"}, "ground_state": {"method": "r²SCAN", "program": "dft", "energy_above_hull_meV_per_atom": 42, "magnetic_order": "none"}, "notes_on_the_results": {"notes": ["Without the coupling, neither edge is a threefold level that lies clear of the other bands, so no split-off energy is given."]}, "run_times": {"this_property": ["r²SCAN+SOC single point with band energies (18 atoms, 48 k-points, with a search for the band edges over many further k-points): 14 s on 16 vCPUs (AMD EPYC)."]}}